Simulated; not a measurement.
{"guest": "N", "face": "IrAl(110)", "about": "N in place of Al, from the face inwards. That bears on whether it gathers at the face of a growing film of IrAl, or is buried in it. The face was cut from the crystal with a = 3.01 Å, with Al and Ir outermost.", "method": "Plane-wave PAW DFT in VASP 6.6.1, with its usual datasets at 450 eV. rev-vdW-DF2 made the structures, from the proposals of the learned potential PET-MAD. RPBE, BEEF-vdW and r²SCAN+rVV10 are single points on those, with all lengths scaled to each one's own lattice. The face is an ideal one, in a small cell with no other defect, and energies are electronic unless they say otherwise. The slab is Al24Ir24, 10.8 Å thick with its lowest 16 atoms held, in a cell of 0.51 nm² by 24.1 Å. Its k-mesh is 3×3 for structures and 5×5 for energies, which are extrapolated from a Gaussian smearing of 0.2 eV, and have a dipole correction. The slab's runs have no spin, and each state was tested for a magnet from one start in rev-vdW-DF2. Against rev-vdW-DF2's, lengths are +0.8% in RPBE, +0.5% in BEEF-vdW, -0.5% in r²SCAN+rVV10. The guest is counted from NH3 less 3/2 H2, in the gas, and the atom that it replaces from solid Al, which needn't be in equilibrium with this compound.", "search": "One Al atom was replaced in each of 3 of its planes. At each site, PET-MAD relaxed 32 starts up to 1.5 Å off the site, and DFT the lowest one or two that stayed within 2.4 Å of it and left the other atoms on theirs. Any structure in which whole planes of the film had slid was set aside, even if lower, since these values are for the unfaulted film. The guest may be lower between the atoms, on top of the face, or where a neighbour has filled the site, none of which is sought here, and nor is any barrier.", "known_errors": ["Our check against measurements, mostly quoted ones, had only lone atoms in pure metals, with no halogen and only two on a lattice site. It added the interstitials' zero-point energies. For the deepest H's energy against the enthalpy of solution in the bulk, in 14 cases (H), rev-vdW-DF2 was off by a mean 0.11 eV (24% of their mean size), and by 21% in the changes between them, which met our mark. The first figure is 42% in RPBE, 52% in BEEF-vdW and 23% in r²SCAN+rVV10. For the face's state against the deepest, beside the enthalpy of segregation, in 15 cases (C, S, Si and H), rev-vdW-DF2 was off by a mean 0.29 eV (23% of their mean size), and by 56% in the changes between them, which missed our mark. The first figure is 25% in RPBE, 25% in BEEF-vdW and 30% in r²SCAN+rVV10. Those on a lattice site were off by 0.70 eV (50%) and 0.75 eV (79%), against measurements that we had marked beforehand as weak.", "In random samples, the differences between a case's states and tops moved by a mean 0.01 eV (1% of their mean size) and at most 0.10 eV, in 174 cases, with two more k-points each way in rev-vdW-DF2. Lone atoms' formation energies then moved by a mean 0.01 eV (1% of their mean size) and at most 0.14 eV, in 171 cases. The Bader charges' grid wasn't tested.", "Our DFT code, a second code with its own datasets, differed on the energies between states and tops by a mean 0.02 eV (1% of their mean size) and at most 0.14 eV, in 122 cases, and in r²SCAN+rVV10 by a mean 0.02 eV (1% of their mean size) and at most 0.15 eV, in 122 cases. It didn't repeat the formation energies.", "On lattice sites, a larger slab moved those differences in rev-vdW-DF2 by a mean 0.11 eV (13% of their mean size) and at most 0.53 eV, in 18 cases, and the formation energies by a mean 0.09 eV (5% of their mean size) and at most 0.59 eV, in 20 cases.", "Between the atoms, a larger slab moved those differences in rev-vdW-DF2 by a mean 0.08 eV (4% of their mean size) and at most 0.37 eV, in 9 cases, and the formation energies by a mean 0.05 eV (4% of their mean size) and at most 0.20 eV, in 9 cases.", "With three times the starts, on the same potential, 1 of 119 states and 1 of 15 tops were new or over 0.05 eV lower."], "sites": [{"site_under_the_outermost_atoms_Å": 0.0, "the_guest_lies": "beside or over the vacancy, rather than in it", "formation_energy_eV": {"rev-vdW-DF2": 4.52, "RPBE": 4.72, "BEEF-vdW": 4.47, "r²SCAN+rVV10": 4.82, "range": "0.35 eV, 8% of their mean size", "signs": "agree"}, "energy_over_that_at_4.4_Å_eV": {"rev-vdW-DF2": -1.44, "RPBE": -1.61, "BEEF-vdW": -1.66, "r²SCAN+rVV10": -1.65, "range": "0.22 eV, 14% of their mean size", "signs": "agree"}, "in_rev-vdW-DF2": {"move_off_the_site_Å": 1.5, "height_over_the_clean_face's_outermost_atoms_Å": 0.31, "nearest_neighbours_Å": {"Al": [1.91], "Ir": [2.02, 2.02]}, "bader_charge_e": -1.14, "largest_move_of_a_film_atom_Å": 0.37, "it_and_its_neighbours_Å": "N 0.00 0.00 0.31; Al 1.55 -1.10 0.08; Ir -1.15 -1.56 -0.27; Ir 1.09 1.60 -0.27"}}, {"site_under_the_outermost_atoms_Å": 2.2, "outcome": "No minimum was found with the guest on that site. DFT's starts ended 2 with the guest over 2.4 Å from the site."}, {"site_under_the_outermost_atoms_Å": 4.4, "the_guest_lies": "beside or over the vacancy, rather than in it", "formation_energy_eV": {"rev-vdW-DF2": 5.96, "RPBE": 6.34, "BEEF-vdW": 6.13, "r²SCAN+rVV10": 6.48, "range": "0.52 eV, 8% of their mean size", "signs": "agree"}, "in_rev-vdW-DF2": {"move_off_the_site_Å": 1.6, "height_over_the_clean_face's_outermost_atoms_Å": -3.29, "nearest_neighbours_Å": {"Al": [1.82], "Ir": [2.08, 2.08, 2.13, 2.13]}, "bader_charge_e": -1.22, "largest_move_of_a_film_atom_Å": 0.41, "it_and_its_neighbours_Å": "N 0.00 0.00 -3.29; Al 0.73 1.03 -1.98; Ir 0.59 -1.78 -2.39; Ir -1.88 -0.04 -2.39; Ir -0.66 1.65 -4.47; Ir 1.78 -0.07 -4.47"}}], "doubts": ["Some of these results are doubtful; see the notes after them."], "notes_on_the_results": {"doubts": ["The state at 0.0 Å isn't the lowest that was found. A structure with the guest over 2.4 Å from the site lies 0.13 eV lower, in rev-vdW-DF2 on the structures' mesh, and such structures weren't sought for themselves."]}, "run_times": ["a search with the learned potential PET-MAD, 4 runs (48 atoms): 45 to 58 s each on 16 vCPUs (AMD EPYC, Intel Xeon).", "rev-vdW-DF2 single point on a slab in our DFT code, 3 runs (48 atoms): 53 to 111 s each on 16 vCPUs (Intel Xeon).", "r²SCAN+rVV10 single point on a slab in our DFT code, 3 runs (48 atoms): 158 to 194 s each on 16 vCPUs (Intel Xeon)."]}